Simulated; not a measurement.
{"formula": "Ba2Au3Zn4Ga", "space_group": "P-4m2", "property": "Bader charges", "method": {"name": "r²SCAN, with Bader's analysis of the density", "program": "our DFT code", "known_error": "In our tests on over 100 crystals, our DFT code's and VASP's mean charges of an element differed by 0.01 e in the median, and by about 0.3 e at most, in perchlorates, where our DFT code's match a calculation with all the electrons."}, "notes": ["Sites are numbered by element in the order of the structure's list, and are given only where an element's atoms differ by 0.05 e or more.", "A Bader charge is not an oxidation state: in a salt it's usually smaller, and in an alloy it also counts how the atoms share the space.", "Our own script averages the atoms' charges, and gives any maximum of the density on a bond between two like atoms of a non-metal or metalloid to those atoms.", "Electrons between the atoms, as in an electride, count as an atom's unless the density has a maximum there.", "The values leave out spin–orbit coupling."], "values": {"mean_charges_e": {"Ba": 1.31, "Au": -1.01, "Zn": 0.16, "Ga": -0.23}, "charges_of_unlike_sites_e": {"Au1": -0.89, "Au2": -1.07, "Zn1": 0.27, "Zn2": 0.26, "Zn3": 0.06}, "mean_basin_volumes_Å3": {"Ba": 25.9, "Au": 28.0, "Zn": 16.9, "Ga": 21.4}}, "structure": {"cell": {"a": 4.581, "c": 10.726}, "sites": [["Ba", "2g", 0, 0.5, 0.2479], ["Au", "1a", 0, 0, 0], ["Au", "2g", 0, 0.5, 0.6256], ["Zn", "1c", 0.5, 0.5, 0.5], ["Zn", "1d", 0, 0, 0.5], ["Zn", "2g", 0, 0.5, 0.8769], ["Ga", "1b", 0.5, 0.5, 0]], "relaxed_in": "r²SCAN", "starting_structure": "a calculated one from the Alexandria database"}, "ground_state": {"method": "r²SCAN", "program": "our DFT code", "energy_above_hull_meV_per_atom": 38, "magnetic_order": "none"}, "run_times": {"this_property": ["Our DFT code, r²SCAN single point with Bader charges (10 atoms, 384 k-points): 47 s on 4 vCPUs (AMD EPYC)."]}}